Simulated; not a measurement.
{"material": "amorphous SiO₂/largely crystalline HfO₂ with an oxide layer of 75% Zr and 25% Ga", "family": "dipole layers between amorphous silica and largely crystalline hafnia", "design": {"dopant": "Ga", "codopant": "Zr", "share": 75}, "added_cations_1e14_per_cm2": {"Ga": 1.81, "Zr": 5.44}, "method": "Learned potentials made this structure. NEP89 quenched the two films, and PET-MAD relaxed them, and then, with every mass set to 25 u, melted the middle of the stack at 5000 K, held it at 3200 K for 4.5 ps, cooled it to 1400 K in 9 ps and then to 100 K, and relaxed it. r²SCAN at 500 eV (PAW, Γ point, dipole correction) then relaxed it for up to 12 steps, towards 0.12 eV/Å. Atoms tagged 0 stayed where the potentials put them, and those tagged 2 moved as one body. The undoped stacks' and crystalline oxides' values were calculated beforehand in the DFT code, with the same PAW files. A threshold shift is the vacuum step of a blank, which is the same stack with a layer of HfO₂, less this stack's.", "check_against_measurements": "This method missed its check: for six elements, differences between mean shifts were 0.32 V off, where 0.25 was allowed and predicting no change gives 0.44. That supports a large change's direction, and not its size. The other quantities are unchecked. No measured shift was compared for Ga. No measured shift was compared for Zr.", "limits": "There is no silicon channel, gate metal or fixed charge, and the layer was put at the interface by hand. The potentials have no explicit long-range electrostatics. PET-MAD's energies favour large dipoles more than r²SCAN's do, so it probably exaggerates differences between layers. The slab's free faces can set its gap. The melt's height is fixed by an assumed volume for each oxide, which the added thickness mostly repeats.", "note": "This is one small glass. Its step scatters from glass to glass by 0.6 to 1.2 V, depending on the layer, so only the mean of many is a prediction. A state's shares are as the DFT code divides it among the atoms, and another division would give other shares.", "zero_of_the_shifts": "The blank only adds HfO₂ to HfO₂, which should shift nothing, yet its vacuum step lies 0.26 ± 0.05 V from that of the stack with no layer, for an unknown cause. So the zero of these shifts is unsure by about that much, and those from the blank were mostly more negative than the measured ones. This layer's mean shift is negative from the blank and positive from the stack with no layer, so the calculation doesn't show which way it moves a threshold.", "threshold_shift_of_all_cells_V": {"mean": -0.152, "standard_error": 0.068, "cells": 128, "mean_from_the_stack_with_no_layer": 0.113}, "r2SCAN": {"vacuum_step_hafnia_less_silica_eV": -2.194, "slab_gap_eV": 4.008, "highest_filled_state_shares": {"O": 0.96, "Si": 0.02, "Hf": 0.0, "Zr": 0.0, "Ga": 0.01}, "lowest_empty_state_shares": {"O": 0.39, "Si": 0.0, "Hf": 0.57, "Zr": 0.04, "Ga": 0.0}, "threshold_shift_V": 1.167, "largest_force_left_eV_per_angstrom": 0.1, "dopants": {"Ga": {"effective_coordination_number": 3.93, "oxygen_bond_angstrom": 1.83, "share_of_its_oxygens_on_Si": 0.17, "share_of_its_oxygens_on_Hf": 0.67}, "Zr": {"effective_coordination_number": 5.17, "oxygen_bond_angstrom": 2.083, "share_of_its_oxygens_on_Si": 0.32, "share_of_its_oxygens_on_Hf": 0.68}}, "Si_O_Si_bridges": 43, "oxygens_on_one_Si": 10, "O_O_bonds": 0}, "structure_from_the_learned_potentials": {"cell_angstrom": [10.5, 10.5, 29.0], "elements": "O Si O Si O O O O O O Si O Si O O O O Si O Si O O O Si O O Si O O O O Si Si Si O O Si O Si O O O O O O O Si Si Si O Si O Si Si O Si O O O O Si O Si Si O O O O O O Si O O Hf O O O O O O O Hf O O Hf O O Hf Hf Hf Hf O O O O O Hf O O O O O Hf O Hf Hf Hf O Hf O Hf Hf O O O Hf O Hf Hf O O O O Hf O O O O O O Hf O O Hf O O Hf O O Hf Hf O O O O O Zr Zr O O Ga Ga O Zr O Zr O O O O O O O Zr O Zr O", "tags": "10001100010110110101101110011001111100011100111000100111100001000000010011211212221112221112221121211221212112211211211221221222211222112112221111111111111111111111111", "positions_angstrom": [[1.648, 3.181, 10.226], [8.499, 0.38, 6.428], [6.005, 5.307, 8.021], [9.253, 5.872, 6.963], [5.439, 2.255, 11.517], [6.93, 3.64, 9.912], [2.183, 1.842, 8.209], [8.112, 10.235, 7.871], [0.698, 2.908, 6.289], [6.062, 9.136, 9.427], [9.8, 2.844, 7.136], [9.732, 6.281, 10.868], [1.001, 1.894, 9.382], [5.594, 0.103, 7.402], [9.696, 2.454, 14.677], [9.192, 10.275, 12.374], [1.512, 9.627, 7.878], [6.164, 8.026, 10.593], [10.091, 1.973, 8.472], [9.041, 7.324, 9.822], [4.231, 3.999, 9.515], [7.318, 10.379, 5.416], [6.874, 1.037, 9.699], [2.948, 4.179, 10.494], [8.037, 2.248, 11.861], [7.854, 5.862, 6.131], [1.434, 7.113, 6.114], [1.022, 9.25, 12.16], [2.732, 8.314, 9.845], [1.994, 0.681, 5.849], [9.397, 4.352, 7.502], [1.596, 8.035, 13.069], [10.354, 9.904, 11.233], [10.015, 4.058, 14.422], [1.057, 4.302, 14.766], [4.879, 7.036, 10.588], [5.011, 2.874, 6.213], [5.503, 6.865, 5.913], [4.252, 7.87, 5.921], [7.487, 7.203, 10.227], [2.974, 7.557, 12.351], [0.565, 0.685, 10.437], [9.069, 6.907, 8.227], [4.816, 9.271, 5.205], [9.699, 8.806, 10.177], [2.52, 5.752, 10.398], [4.741, 3.16, 12.661], [2.5, 8.381, 8.269], [2.096, 2.129, 6.605], [8.59, 2.023, 6.406], [3.281, 7.124, 10.823], [5.71, 4.23, 5.632], [5.738, 3.947, 8.897], [9.665, 6.247, 12.499], [8.503, 7.178, 13.177], [6.865, 2.242, 10.765], [8.873, 4.649, 15.49], [1.685, 7.072, 7.734], [0.053, 6.23, 5.995], [9.991, 10.393, 6.122], [1.025, 9.971, 6.348], [3.543, 4.029, 11.989], [6.66, 10.376, 8.584], [6.28, 5.552, 6.42], [3.852, 8.416, 7.388], [5.303, 1.534, 5.331], [3.381, 3.003, 6.179], [5.571, 2.79, 7.758], [1.128, 8.597, 5.519], [9.708, 8.138, 15.881], [5.718, 0.02, 5.779], [2.946, 6.941, 5.428], [2.181, 2.4, 16.246], [9.023, 9.631, 17.131], [6.436, 9.183, 21.975], [5.829, 4.083, 13.482], [9.544, 6.123, 18.687], [6.433, 3.936, 21.976], [4.336, 8.0, 18.706], [8.186, 3.61, 23.787], [8.185, 8.862, 23.788], [4.683, 5.05, 22.27], [0.574, 6.791, 13.067], [1.165, 10.173, 20.166], [10.148, 1.002, 19.627], [9.934, 9.184, 21.972], [1.192, 1.168, 23.735], [8.184, 10.299, 22.262], [1.682, 4.501, 16.657], [2.995, 2.841, 19.887], [8.766, 2.551, 16.903], [9.937, 1.21, 21.781], [4.686, 1.168, 23.734], [2.932, 3.937, 21.977], [6.124, 8.805, 15.367], [10.139, 0.798, 17.588], [4.686, 10.298, 22.263], [4.76, 10.234, 20.184], [1.183, 3.608, 23.795], [10.455, 8.582, 18.235], [4.44, 1.053, 16.154], [6.435, 6.46, 21.785], [2.934, 7.714, 23.366], [7.364, 3.958, 17.48], [2.934, 2.461, 23.362], [6.304, 0.375, 15.858], [9.935, 2.464, 23.363], [6.656, 0.303, 13.736], [0.14, 7.328, 19.836], [1.18, 8.861, 23.789], [1.184, 5.049, 22.269], [9.965, 4.204, 19.475], [5.805, 9.863, 17.736], [2.937, 1.214, 21.775], [8.308, 10.474, 20.012], [3.523, 6.138, 18.97], [4.68, 3.608, 23.79], [6.375, 4.293, 19.24], [3.039, 9.505, 19.361], [9.938, 3.933, 21.976], [8.178, 1.171, 23.732], [0.96, 2.657, 19.968], [1.191, 6.421, 23.739], [1.183, 10.3, 22.261], [8.089, 4.766, 20.191], [2.939, 6.464, 21.782], [2.933, 9.188, 21.98], [9.934, 6.46, 21.785], [8.186, 6.42, 23.74], [2.764, 6.37, 17.056], [6.418, 0.592, 19.328], [6.433, 1.211, 21.776], [4.686, 8.858, 23.788], [6.436, 7.712, 23.367], [5.628, 2.415, 19.273], [10.457, 3.763, 17.528], [9.935, 7.716, 23.364], [4.47, 4.645, 20.189], [5.514, 5.895, 18.268], [6.433, 2.463, 23.36], [8.187, 5.05, 22.267], [4.685, 6.417, 23.744], [2.767, 4.134, 18.415], [7.799, 8.047, 17.753], [0.427, 6.116, 16.506], [7.188, 2.341, 15.387], [8.389, 1.287, 13.531], [1.354, 7.92, 16.49], [3.987, 2.127, 13.632], [4.576, 4.101, 15.98], [2.797, 0.872, 17.043], [3.777, 2.608, 15.303], [8.87, 2.511, 19.121], [7.375, 8.788, 13.691], [8.46, 10.291, 15.29], [8.9, 6.444, 16.697], [1.85, 8.397, 14.64], [6.296, 8.639, 12.088], [2.058, 7.639, 19.488], [2.436, 9.592, 17.345], [9.579, 4.685, 12.991], [6.895, 6.319, 15.95], [3.042, 1.152, 18.846], [6.433, 4.375, 15.385], [1.022, 5.393, 20.163], [5.884, 7.811, 17.266], [7.577, 0.903, 17.48]]}, "structure_after_r2SCAN": {"cell_angstrom": [10.5, 10.5, 29.0], "elements": "O Si O Si O O O O O O Si O Si O O O O Si O Si O O O Si O O Si O O O O Si Si Si O O Si O Si O O O O O O O Si Si Si O Si O Si Si O Si O O O O Si O Si Si O O O O O O Si O O Hf O O O O O O O Hf O O Hf O O Hf Hf Hf Hf O O O O O Hf O O O O O Hf O Hf Hf Hf O Hf O Hf Hf O O O Hf O Hf Hf O O O O Hf O O O O O O Hf O O Hf O O Hf O O Hf Hf O O O O O Zr Zr O O Ga Ga O Zr O Zr O O O O O O O Zr O Zr O", "tags": "10001100010110110101101110011001111100011100111000100111100001000000010011211212221112221112221121211221212112211211211221221222211222112112221111111111111111111111111", "positions_angstrom": [[1.644, 3.158, 10.228], [8.499, 0.38, 6.428], [6.005, 5.307, 8.021], [9.253, 5.872, 6.963], [5.448, 2.205, 11.421], [6.944, 3.653, 9.904], [2.183, 1.842, 8.209], [8.112, 10.235, 7.871], [0.698, 2.908, 6.289], [6.118, 9.104, 9.415], [9.8, 2.844, 7.136], [9.844, 6.19, 10.765], [1.004, 1.876, 9.37], [5.594, 0.103, 7.402], [9.866, 2.243, 14.488], [9.226, 10.133, 12.257], [1.512, 9.627, 7.878], [6.207, 7.943, 10.524], [10.091, 1.973, 8.472], [9.11, 7.273, 9.801], [4.23, 3.987, 9.5], [7.318, 10.379, 5.416], [6.901, 1.034, 9.671], [2.944, 4.158, 10.466], [8.07, 2.198, 11.807], [7.854, 5.862, 6.131], [1.434, 7.113, 6.114], [1.089, 9.166, 12.107], [2.765, 8.3, 9.837], [1.994, 0.681, 5.849], [9.397, 4.352, 7.502], [1.706, 7.945, 12.977], [10.438, 9.82, 11.161], [10.194, 3.845, 14.227], [1.239, 4.077, 14.566], [4.928, 6.945, 10.448], [5.011, 2.874, 6.213], [5.503, 6.865, 5.913], [4.252, 7.87, 5.921], [7.567, 7.156, 10.24], [3.101, 7.493, 12.287], [0.608, 0.636, 10.406], [9.069, 6.907, 8.227], [4.816, 9.271, 5.205], [9.809, 8.732, 10.106], [2.524, 5.729, 10.353], [4.74, 3.086, 12.566], [2.5, 8.381, 8.269], [2.096, 2.129, 6.605], [8.59, 2.023, 6.406], [3.343, 7.073, 10.745], [5.71, 4.23, 5.632], [5.738, 3.947, 8.897], [9.818, 6.102, 12.384], [8.632, 6.997, 13.068], [6.892, 2.238, 10.718], [9.062, 4.429, 15.305], [1.685, 7.072, 7.734], [0.053, 6.23, 5.995], [9.991, 10.393, 6.122], [1.025, 9.971, 6.348], [3.559, 4.014, 11.957], [6.66, 10.376, 8.584], [6.28, 5.552, 6.42], [3.852, 8.416, 7.388], [5.303, 1.534, 5.331], [3.381, 3.003, 6.179], [5.571, 2.79, 7.758], [1.128, 8.597, 5.519], [9.902, 7.905, 15.719], [5.718, 0.02, 5.779], [2.946, 6.941, 5.428], [2.333, 2.166, 16.084], [9.186, 9.39, 16.942], [6.665, 8.885, 21.745], [5.862, 3.954, 13.396], [9.737, 5.862, 18.511], [6.662, 3.638, 21.746], [4.538, 7.741, 18.518], [8.415, 3.312, 23.557], [8.414, 8.563, 23.558], [4.912, 4.752, 22.04], [0.711, 6.674, 12.965], [1.39, 9.889, 19.953], [10.384, 0.724, 19.397], [10.163, 8.886, 21.742], [1.421, 0.87, 23.505], [8.413, 10.001, 22.032], [1.865, 4.263, 16.447], [3.219, 2.578, 19.652], [8.971, 2.308, 16.711], [10.166, 0.911, 21.55], [4.915, 0.87, 23.504], [3.161, 3.639, 21.747], [6.275, 8.577, 15.218], [10.348, 0.539, 17.353], [4.915, 10.0, 22.032], [4.984, 9.972, 19.972], [1.412, 3.31, 23.565], [10.624, 8.349, 18.069], [4.567, 0.78, 15.953], [6.664, 6.162, 21.555], [3.163, 7.416, 23.136], [7.6, 3.737, 17.31], [3.163, 2.163, 23.132], [6.449, 0.142, 15.715], [10.164, 2.165, 23.133], [6.74, 0.132, 13.624], [0.339, 7.067, 19.63], [1.409, 8.563, 23.559], [1.414, 4.75, 22.039], [10.186, 3.927, 19.263], [5.999, 9.624, 17.567], [3.166, 0.916, 21.544], [8.539, 10.187, 19.793], [3.718, 5.869, 18.741], [4.909, 3.31, 23.56], [6.582, 4.05, 19.037], [3.262, 9.247, 19.147], [10.167, 3.635, 21.746], [8.407, 0.873, 23.502], [1.184, 2.369, 19.752], [1.42, 6.122, 23.508], [1.412, 10.002, 22.031], [8.308, 4.477, 19.982], [3.168, 6.166, 21.552], [3.162, 8.89, 21.75], [10.163, 6.162, 21.555], [8.416, 6.122, 23.51], [2.973, 6.117, 16.836], [6.641, 0.351, 19.147], [6.662, 0.912, 21.546], [4.915, 8.56, 23.558], [6.665, 7.414, 23.137], [5.835, 2.167, 19.059], [10.652, 3.497, 17.325], [10.164, 7.418, 23.134], [4.67, 4.373, 19.969], [5.723, 5.647, 18.085], [6.662, 2.165, 23.13], [8.416, 4.752, 22.037], [4.914, 6.119, 23.514], [2.943, 3.879, 18.212], [7.991, 7.8, 17.571], [0.608, 5.868, 16.354], [7.359, 2.13, 15.224], [8.449, 1.145, 13.405], [1.525, 7.681, 16.349], [3.988, 2.011, 13.483], [4.788, 3.806, 15.939], [2.912, 0.607, 16.832], [3.957, 2.375, 15.187], [9.1, 2.228, 18.928], [7.506, 8.608, 13.542], [8.582, 10.048, 15.115], [9.085, 6.201, 16.527], [1.984, 8.293, 14.541], [6.302, 8.486, 12.046], [2.248, 7.364, 19.227], [2.623, 9.328, 17.168], [9.764, 4.524, 12.82], [7.074, 6.088, 15.784], [3.257, 0.883, 18.624], [6.593, 4.16, 15.25], [1.246, 5.118, 19.947], [6.073, 7.571, 17.081], [7.768, 0.678, 17.308]]}, "run_times": ["melt and quench of 2 cells with the learned potential PET-MAD, 64 runs (167 atoms): 3,161 to 8,061 s each on 4 vCPUs (AMD EPYC).", "r²SCAN relaxation, 128 runs (167 atoms): 102 to 1,540 s each on 16 vCPUs (AMD EPYC, Intel Xeon).", "HSE06 single point, 4 runs (167 atoms): 429 to 644 s each on 16 vCPUs (AMD EPYC)."]}